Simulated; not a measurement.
{"formula": "MgPd5", "space_group": "C2/m", "property": "plasma frequency and Fermi velocity", "method": {"name": "r²SCAN", "program": "The DFT code and BoltzTraP2 26.3.1", "known_error": "In our tests on 28 metals, its plasma frequencies missed the measured ones by 13% in the median and were mostly too high, most of all in the magnets Fe and FeSn, at 1.7 and 2.6 times the measured."}, "notes": ["BoltzTraP2 interpolated the bands from 15220 irreducible k-points. The sums over the Fermi surface are at 300 K, without spin–orbit coupling. The plasma frequency is Drude's, unscreened. All electrons are taken to have one mean free path λ, which isn't calculated. Correlations that make electrons heavier are left out."], "structure": {"cell": {"a": 4.802, "b": 8.344, "c": 4.802, "beta": 109.91}, "sites": [["Mg", "2a", 0, 0, 0], ["Pd", "2d", 0, 0.5, 0.5], ["Pd", "4g", 0, 0.3344, 0], ["Pd", "4h", 0, 0.1673, 0.5]], "relaxed_in": "r²SCAN", "starting_structure": "a calculated one from the Alexandria database"}, "values": {"plasma_frequency_eV": 4.6, "rms_fermi_velocity_1e5_m_per_s": 3.11, "resistivity_times_mean_free_path_1e-16_ohm_m2": 9.21, "lowest_plasma_frequency_eV": 4.07, "highest_plasma_frequency_eV": 5.06, "resistivity_times_mean_free_path_along_best_axis_1e-16_ohm_m2": 7.46, "resistivity_times_mean_free_path_along_worst_axis_1e-16_ohm_m2": 11.0}, "ground_state": {"method": "r²SCAN", "program": "dft", "energy_above_hull_meV_per_atom": 2, "magnetic_order": "none"}, "notes_on_the_results": {"notes": ["The plasma frequency is 5.06 eV at 7° from the normal to the bc plane, 4.62 along b and 4.07 at 7° from c, with a root mean square of 4.60. On their own k-mesh, these sums have 1.26 states per eV and atom at the Fermi level.", "The resistivity times λ is 7.46 × 10⁻¹⁶ Ω m² at 15° from [101], 9.96 along b and 11.0 at 15° from [10−1], with a harmonic mean of 9.21."]}, "run_times": {"this_property": ["r²SCAN single point with band energies (6 atoms, 8×8×8 k-mesh, bands at 251 k-points): 24 s on 4 vCPUs (AMD EPYC).", "r²SCAN single point with band energies, 22 runs (6 atoms, 8×8×8 k-mesh): from 8 s to 17 s (both of those: bands at 1,383 k-points) on 16 vCPUs, summing to 4.7 min.", "BoltzTraP2, band interpolation and Boltzmann transport, 3 runs (6 atoms, 6 bands): from 11 s (251 irreducible k-points) to 32 s (1,810 irreducible k-points) on 4 vCPUs, summing to 57 s.", "BoltzTraP2, band interpolation and Boltzmann transport, 2 runs (6 atoms, 6 bands): 62 s (4,906 irreducible k-points) and 19 min (15,220 irreducible k-points) on 32 vCPUs (AMD EPYC).", "Together these used 12 vCPU-hours."]}}